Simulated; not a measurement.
{"formula": "Sc2MgRh3", "space_group": "P-3m1", "property": "orbital make-up of the electronic states", "method": {"name": "r²SCAN, with Löwdin's projections of the states", "program": "our DFT code", "known_error": "In our tests on 61 crystals, our DFT code and VASP agreed within 0.05 eV on a centre and 1 point on a share nine times in ten, but another choice of orbitals often changes a share by 10 to 60% of itself, and typically moves a centre by 0.1 eV, or by 0.3 for an early metal's d and 0.7 for a metal's p."}, "notes": ["Our DFT code projects the states on free atoms' orbitals, made orthogonal by Löwdin's method, and our own script averages over energy, so counts and shares are approximate.", "A shell's centre is the mean energy of the middle 80% of its filled states, over all its element's atoms, and its marks are the means around their 10% and 90% points. Its count includes its share of the bonds, so a formally empty shell has one too.", "Energies are from the Fermi level, and states are counted down to −12 eV, or −17 for Sc 3d. A shell may have gaps between its marks, so its centre is a mean and needn't be a level. Weight in a distant band can pull a mark far out, and the centre too.", "Densities of states are of both spins, and are converged to about 5%, except beside narrow peaks and in dips. Those at the Fermi level are averaged over about 0.1 eV, so beside a steep edge they take in its tail.", "The rest of the states lies in shells that aren't named, such as most elements' outer s, or in no orbital, as between the atoms. Most metals' empty p shells aren't projected on, so their neighbours' counts and shares take in part of that weight.", "The d shell of Sc is wide enough to take in part of the neighbours' states, so its weight in the filled states and at the Fermi level can be too high."], "caution": "The crystal's structure or ground state is in some doubt; see the notes after the results.", "structure": {"cell": {"a": 4.483, "c": 10.973}, "sites": [["Sc", "1a", 0, 0, 0], ["Sc", "1b", 0, 0, 0.5], ["Sc", "2d", "1/3", "2/3", 0.1754], ["Mg", "2d", "1/3", "2/3", 0.665], ["Rh", "2c", 0, 0, 0.2492], ["Rh", "2d", "1/3", "2/3", 0.4181], ["Rh", "2d", "1/3", "2/3", 0.9176]], "relaxed_in": "r²SCAN", "starting_structure": "a calculated one from the Alexandria database"}, "values": {"filled_shells": {"Sc 3d": {"electrons_per_atom": 1.8, "centre_eV": -2.47, "lower_mark_eV": -3.9, "upper_mark_eV": -0.7}, "Rh 4d": {"electrons_per_atom": 8.6, "centre_eV": -2.4, "lower_mark_eV": -3.7, "upper_mark_eV": -1.2}}, "states_at_the_fermi_level_per_eV_per_atom": 0.3, "mean_states_per_eV_per_atom_in_ranges_from_the_fermi_level": {"−1.5 to 0 eV": 0.73, "−0.3 to 0 eV": 0.41, "0 to 0.3 eV": 0.25, "0 to 1.5 eV": 0.41}, "shares_at_the_fermi_level_percent": {"Sc 3d": 32, "Rh 4d": 30, "the rest": 38}, "states_at_the_fermi_level_per_eV_per_atom_of_its_element": {"Sc 3d": 0.29, "Rh 4d": 0.18}}, "ground_state": {"method": "r²SCAN", "program": "our DFT code", "energy_above_hull_meV_per_atom": 6, "magnetic_order": "none"}, "notes_on_the_results": {"notes": ["Within 1.5 eV of the Fermi level the density of states, per eV and atom and averaged over about 0.1 eV, is highest (1.71) at the lower end of that range. Within 1.5 eV of the Fermi level it is lowest (0.19) at +0.60 eV.", "The remaining notes are on the crystal's structure and ground state.", "The crystal lies 6 meV per atom above another structure of this formula, one built by analogy with a form of Sc₂Rh₃Cd, in space group P-3m1 too but with its atoms arranged differently."]}, "run_times": {"this_property": ["Our DFT code, r²SCAN single point with density of states (12 atoms, 324 k-points, 1,734-point k-mesh for the density of states): 22 s on 16 vCPUs (AMD EPYC)."]}}